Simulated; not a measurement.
{"formula": "CdTe", "space_group": "F-43m", "property": "thermal expansion", "method": {"name": "the quasi-harmonic approximation to first order (Grüneisen's relation), by finite displacements in r²SCAN+rVV10", "program": "The DFT code for the forces and stresses, with our own scripts for the phonons and their sums", "known_error": "In our test of r²SCAN on 31 insulators without moments, mostly simple and all bonded in three dimensions, the mean coefficient near 300 K was typically 9% from the measured one, and nine in ten were within 20%."}, "notes": ["The phonons are frozen waves at 6 special wavevectors, in supercells of up to 12 atoms, with the crystal pulled and pushed by up to 0.8%.", "The modes and the stiffness are kept as at 0 K, so above 300 K a real crystal's coefficient usually rises further than these do.", "The full quasi-harmonic approximation, which lets the crystal soften as it swells, tends to overshoot in insulators. Here it takes each frequency as a straight line in the strain, which raised its value by 1 to 8% in our test on seven cubic crystals.", "In our test, a finer set of wavevectors typically moved the Grüneisen parameter of a group of modes by under 0.1, but by up to 0.4, and its mean frequency by up to 6%.", "Left out are defects, melting and other changes of phase, and any anharmonicity beyond the modes' shift with strain.", "A mean coefficient is over the directions, and at one temperature unless a range is named. The bulk moduli are Reuss's bound. Those at 0 and 300 K are the static lattice's at those temperatures' volumes, so they have only the softening that comes from swelling. The modes are grouped by frequency, and their Grüneisen parameters are weighted by heat capacity. Those, the thermal pressures and any compliances are at the volume of 0 K with zero-point motion, and the mean coefficient is the thermal pressure over three times the modulus there.", "The values leave out spin–orbit coupling.", "The remaining notes are on the crystal's structure and ground state.", "Without spin–orbit coupling, a narrow gap in r²SCAN+rVV10 of a compound of Sb, Te, Hg or Tl can be too wide as well as too narrow.", "With spin–orbit coupling a gap in r²SCAN+rVV10 is usually too narrow, so it needn't be nearer the real one than the gap without."], "values": {"mean_linear_expansion_at_300_K_1e-6_per_K": 4.4, "mean_linear_expansion_by_temperature_1e-6_per_K": {"100 K": 2.1, "200 K": 3.9, "300 K": 4.4, "400 K": 4.5, "500 K": 4.6, "700 K": 4.7, "1000 K": 4.7, "1300 K": 4.7}, "mean_linear_expansion_from_300_to_1000_K_1e-6_per_K": 4.6, "fully_quasi_harmonic_expansion_at_300_K_1e-6_per_K": 4.6, "mean_gruneisen_parameter_at_300_K": 0.48, "mean_frequency_by_third_of_the_modes_cm-1": {"lowest": 36, "middle": 117, "highest": 149}, "gruneisen_parameter_by_third_of_the_modes": {"lowest": -1.8, "middle": 1.4, "highest": 1.9}, "part_of_mean_expansion_by_third_of_the_modes_1e-6_per_K": {"lowest": -5.5, "middle": 4.3, "highest": 5.6}, "thermal_pressure_at_300_K_MPa_per_K": 0.55, "zero_point_swelling_percent_of_volume": 0.26, "volume_at_300_K_Å3_per_atom": 34.81, "density_at_300_K_g_per_cm3": 5.72, "static_bulk_modulus_GPa": 43, "bulk_modulus_at_0_K_GPa": 42, "bulk_modulus_at_300_K_GPa": 42, "heat_capacity_at_constant_pressure_at_300_K_J_per_K_mol_atoms": 24.4, "specific_heat_at_300_K_J_per_g_K": 0.203}, "measured": ["The measured bulk modulus is 42.4 GPa (quoted by Toher et al., arXiv:1611.05714, 2016).", "The measured heat capacity is 25 J/(K·mol of atoms), at 298 K, from published high-temperature heat capacities (assessed by Brebrick, Journal of Phase Equilibria and Diffusion, 2010).", "The measured linear thermal expansion is 4.7 × 10⁻⁶/K, at 300 K (quoted by Adachi, Properties of Semiconductor Alloys, 2009).", "Measured: Grüneisen parameter -0.85 (zincblende, low-temperature limit, from thermal expansion).", "Measured: Grüneisen parameter 0.52 (high-temperature value, thermal expansion).", "Measured: bulk modulus 42.9 GPa.", "Measured: bulk modulus 42.5 GPa (zincblende, ultrasonic).", "Measured: density 5.849 g/cm³.", "Measured: density 5.86 g/cm³ (cubic).", "Measured: density 5.858 g/cm³ (ZnS type (cubic), powder, 301 K, X-ray diffraction).", "Measured: heat capacity 50.4 J/(mol K), or 25.2 J/(K·mol of atoms) (cubic).", "Measured: heat capacity 11.92 cal/(mol K) (298 K).", "Measured: heat capacity 50.4 J/(mol K) (cubic).", "Measured: linear thermal expansion coefficient 5 10⁻⁶/K (298 K, approximate value).", "Measured: linear thermal expansion coefficient 4.8 10⁻⁶/K (zincblende).", "Measured: linear thermal expansion coefficient 5 10⁻⁶/K (300 K).", "Measured: volume 34.01 Å³/atom (diffraction)."], "structure": {"cell": {"a": 6.52}, "sites": [["Cd", "4a", 0, 0, 0], ["Te", "4c", 0.25, 0.25, 0.25]], "relaxed_in": "r²SCAN+rVV10", "starting_structure": "a measured one from the Crystallography Open Database"}, "ground_state": {"method": "r²SCAN+rVV10", "program": "dft", "energy_above_hull_meV_per_atom": 0, "magnetic_order": "none"}, "notes_on_the_results": {"notes": ["The wavevectors were chosen by the learned potentials PET-OMAD and PET-MAD, which give 6.5 and 5.8 × 10⁻⁶/K for the mean coefficient, on structures that the potentials relaxed and DFT didn't. In our tests such a set typically missed a denser one's mean coefficient by 1%, and one time in ten by 4%.", "Modes with a negative Grüneisen parameter, which stiffen as the crystal swells, take 5.5 × 10⁻⁶/K from the mean coefficient, which is 56% of what the rest adds. They lie at 35 cm⁻¹ on average, with 58% of their kinetic energy on Cd.", "In DFT the crystal passes our test of stability at the wavevectors that give these numbers, near the volume that zero-point motion gives it. It is stable throughout the zone in the learned potentials PET-OMAD, PET-MAD and PET-OMat, on structures that the potentials relaxed and DFT didn't.", "A separate calculation of its harmonic spectrum, by frozen waves, found no imaginary mode at its own wavevectors."]}, "run_times": {"this_property": ["The learned potential PET-OMAD, relaxation, and quasi-harmonic phonons in supercells (2-atom unit cell): 19 s on 4 vCPUs (AMD EPYC).", "The learned potential PET-MAD, relaxation, and quasi-harmonic phonons in supercells (2-atom unit cell): 26 s on 4 vCPUs (AMD EPYC).", "The learned potential PET-OMat, relaxation, and quasi-harmonic phonons in supercells (2-atom unit cell): 19 s on 4 vCPUs (AMD EPYC).", "r²SCAN+rVV10 single point, 10 runs: from 6 s (2 atoms, 7×7×7 k-mesh) to 89 s (4 atoms, 168 k-points) on 4 vCPUs (Intel Xeon), summing to 6.5 min.", "r²SCAN+rVV10 single point, 34 runs (12 atoms): from 59 s (64 k-points) to 5.0 min (4×4×4 k-mesh) on 16 vCPUs (Intel Xeon), summing to 79 min.", "Together these used 22 vCPU-hours."]}}